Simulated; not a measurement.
{"film": "amorphous In–Ga–Zn oxide (In:Ga:Zn = 3:1:1)", "defect": "an oxygen vacancy", "method": "Plane-wave PAW DFT in VASP 6.6.1, with the potentials In_d, Ga_d_GW, Zn, O and H, at 450 eV, in a periodic amorphous cell of about 72 metal atoms, made self-consistent at the one k-point (¼, ¼, ¼). Each run begins with a rough one in PBEsol, which in a charged cell gives a BRMIX warning, as it starts from neutral atoms. Every run is a single point at a structure that r²SCAN relaxed in our DFT code, in a cell that a learned potential had quenched. A defect's structure is a minimum from a search about one site. It needn't be the lowest there, nor its charge the stable one. The cell has one defect for about 100 O, and a uniform background cancels any charge. Its O are matched to the perfect film's by the least movement, which also names any vacant site, and a distance from the defect is from the nearest of that site and its H. r²SCAN and LAK are meta-GGAs, and HSE06 is a screened hybrid. A shift is a core electron's binding energy, as XPS sees it, less its element's mean in the perfect cell. An initial-state shift has no hole, and is that of the depth of r²SCAN's 1s level, for the metals too. A shift with the hole comes from the cost in total energy of taking an electron from one atom's O 1s, In 3d, Ga 2p or Zn 2p shell and out of the cell, while the valence electrons relax, without spin, and the atoms and the other core electrons are held. That cost less the 1s level's depth is set against its mean over eight O, or two atoms of that metal, drawn at random from the perfect cell, and the difference is added to the initial-state shift. A defect's cell is aligned with the perfect one on the levels of the half of the atoms that lie furthest from the defect. The atoms described are any hydroxyl's O, the nearest metal to any H on metal and, where electrons are trapped, the nearby metal or pair of metals whose spheres gain most s electrons in r²SCAN. Beside an H, those must also match the metals that hold the electrons in our DFT code. If that leaves no O or no metal, the most changed one is added, which is that within 4 Å whose 1s level the defect moves most, up or down. In, Ga and Zn count as bonded to O within 2.65, 2.35 and 2.5 Å, and to H within 2.45, 2.2 and 2.25, and H to O within 1.3.", "film's_making": "The film is modelled by 8 cubic, periodic and stoichiometric cells of 168 atoms, with no surface and no hydrogen of their own. A learned potential cooled each from a melt, at 10 K/ps from 1,900 to 700 K, at no pressure. r²SCAN relaxed the cells to zero pressure, though a cube keeps a shear stress of about 1 GPa, and aged them: it put a vacancy (neutral, and +2) or a proton at each O, or a hydride beside each metal atom, relaxed, undid that and relaxed again, and kept any form that was over 0.04 eV lower with no O–O or metal–metal bond. A wider search can still find lower ones. A sputtered or ALD film isn't made so, and its structure may differ.", "known_errors": "An initial-state shift can have the wrong sign beside a defect: in our first 450 or so defects, r²SCAN's hole added 0.4 to 1.0 eV at a hydroxyl, and took 0.3 to 1.0 eV from a metal with trapped electrons, 0.2 ± 0.1 from a hydride's metal and 0.1 ± 0.2 from an O beside a vacancy. Beside a charged defect that was alone, with no free carriers, the shifts would be roughly 0.2 eV higher for each positive charge and lower for each negative one, which can be 100% of them, and that isn't added. The few drawn atoms leave the zero of the shifts with a hole unsure by about 0.04 eV, or 8% of a shift of 0.5 eV. In five defects' cells, a cutoff of 600 eV or four k-points moved r²SCAN's shifts by at most 0.01 eV, or 2% of their mean size. Between gases, such shifts were within about 5% of those of PySCF with all electrons, though each metal had only two or three gases. No larger cell was tried, and no second code has repeated a film.", "lab_check": "Against hydroxyls' measured O 1s shifts in eight crystalline hydroxides and oxyhydroxides, r²SCAN's were 14% (0.16 eV) off on average, mostly too small, which passes our bar of 25%. LAK's and HSE06's were 12% off. In amorphous InGaZnO₄, ZnGa₂O₄ and ZnAl₂O₄, seven separations of O 1s from a metal's line, less the same in that metal's own oxide, were 92% (0.23 eV) off in r²SCAN, which misses that bar, though the sources themselves scatter by 0.1 to 0.3 eV. The shifts of metal–metal bonds in GaSe and InSe had the right sign and were 33% too small, but are too few for a test. No shift at a vacancy or a hydride was checked.", "series": "XPS shifts: oxygen vacancies in amorphous In–Ga–Zn oxide (In:Ga:Zn = 3:1:1)", "cell": {"name": "cell 6, site 158", "atoms_with_no_defect": "In42 Ga14 Zn14 O98", "side_Å": 13.04, "film's_density_g/cm³": 6.27}, "charge": "+2", "metals_about_the_vacant_site_in_the_perfect_film": "In3Zn", "atoms_within_4_Å_of_the_defect_or_described_below,_by_their_numbers_in_this_cell,_xyz_in_Å": "the vacant site: 0.00 0.00 0.00; O 118: -0.88 1.57 0.49; Zn 57: 1.12 1.37 1.11; O 90: -0.48 0.05 -2.22; In 10: 0.51 -1.63 -1.55; In 12: -2.21 0.07 0.90; In 39: -0.73 2.01 -1.52; O 79: -2.22 -1.73 -0.23; O 96: 0.91 -2.70 0.20; O 83: 0.81 0.24 2.75; O 92: 2.75 0.88 0.35; O 126: 1.19 2.96 -1.10; O 72: -2.11 -0.24 2.87; O 105: 2.59 -1.71 -1.78; Ga 53: -1.06 3.32 1.40; O 82: 0.61 3.06 2.09", "atoms": [{"line": "O 1s of atom 118", "is": "the most changed O within 4 Å", "neighbours_(and_how_many_O_each_metal_has)": "Ga at 1.98 Å (4 O), In at 2.05 Å (4 O), In at 2.06 Å (5 O), Zn at 2.11 Å (4 O)", "from_the_defect_Å": 1.87, "in_the_perfect_film": "Ga at 1.87 Å (4 O), In at 2.09 Å (5 O), In at 2.16 Å (5 O)", "moved_from_there_Å": 1.25, "initial-state_shift_in_r²SCAN_eV": 1.45, "of_which_the_change_from_the_perfect_film_eV": 1.23, "shift_with_the_hole_eV": {"r²SCAN": 1.48, "LAK": 1.49, "HSE06": 1.56}}, {"line": "In 3d of atom 12", "is": "the most changed metal within 4 Å", "neighbours": "O at 2.00, 2.03, 2.05 and 2.12 Å; nearest metal Ga at 3.13 Å", "from_the_defect_Å": 2.39, "in_the_perfect_film": "O at 2.04, 2.10, 2.12, 2.16 and 2.21 Å; nearest metal In at 3.14 Å", "moved_from_there_Å": 0.3, "initial-state_shift_in_r²SCAN_eV": 0.83, "of_which_the_change_from_the_perfect_film_eV": 0.66, "shift_with_the_hole_eV": {"r²SCAN": 0.86, "LAK": 0.84, "HSE06": 0.95}}], "other_atoms_within_4_Å": {"columns": "the atom (and its neighbours), its distance from the defect in Å, its initial-state shift in r²SCAN, and the change in that from the perfect film, in eV", "rows": ["Zn 57 (4 O) 2.09 0.51 0.58", "O 90 (In3) 2.27 0.44 0.73", "In 10 (4 O, was 5 O) 2.31 0.42 0.53", "In 39 (5 O) 2.63 0.43 0.51", "O 79 (InGa2) 2.83 1.17 0.39", "O 96 (In2Ga) 2.86 0.02 0.21", "O 83 (In2GaZn) 2.88 0.35 0.25", "O 92 (InZn2) 2.91 -0.39 0.27", "O 126 (In3Zn) 3.37 0.31 -0.07", "O 72 (In2Ga) 3.58 0.44 0.29", "O 105 (In3) 3.58 -0.41 0.09", "Ga 53 (4 O) 3.75 0.39 0.57", "O 82 (InGaZn) 3.75 0.04 0.16"]}, "initial-state_shifts_in_r²SCAN_of_the_cell's_97_O": {"mean_change_from_the_perfect_film_of_the_10_within_4_Å_eV": 0.35, "greatest_eV": {"here": 1.45, "at_the_same_sites_in_the_perfect_film": 0.77}, "number_over_+0.8_eV": {"here": 2, "at_the_same_sites_in_the_perfect_film": 0}}, "rough_addition_to_the_shifts_beside_the_defect_if_it_were_alone,_with_no_background_or_free_carriers,_as_a_point_charge_in_the_film's_calculated_static_permittivity_eV": 0.37, "mean_seconds_for_one_hole_on_16_vCPUs,_with_the_last_two_starting_from_r²SCAN's_orbitals": {"the start in PBEsol": 250, "r²SCAN": 350, "LAK": 552, "HSE06": 2545}, "run_times": ["r²SCAN ground state, with core levels and field gradients, in VASP, 2 runs (167 to 168 atoms): 603 to 889 s each on 16 vCPUs (AMD EPYC, Intel Xeon).", "single points with a core hole in r²SCAN, then LAK, then HSE06, in VASP, 2 runs (167 atoms): 3,438 to 3,962 s each on 16 vCPUs (AMD EPYC, Intel Xeon).", "LAK ground state, with core levels and field gradients, in VASP (167 atoms): 982 s on 16 vCPUs (AMD EPYC).", "HSE06 ground state, with core levels and field gradients, in VASP (167 atoms): 5,110 s on 16 vCPUs (AMD EPYC)."]}